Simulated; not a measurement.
{"formula": "MgBeSe2", "space_group": "I-42d", "property": "point defect", "of": {"defect": "interstitial Se"}, "method": {"name": "r²SCAN supercell at one k-point, searched from several starting structures in PBEsol, corrected for its size, and set against HSE06's band edges", "program": "VASP 6.6.1, with our DFT code for the band edges and the permittivity, and pydefect 0.10.1 for the correction", "known_error": "This sort of defect wasn't checked systematically, but donors' levels deeper than 0.1 eV were 0.4 eV from measured ones on average, and anion vacancies' 0.6 eV, and localised holes were up to 0.8 eV too deep; formation energies were 0.5 eV off for Schottky and Frenkel pairs, nearly all in halides, and a like calculation of neutral oxygen vacancies was 0.8 eV off."}, "notes": ["Charges from +4 to −2 were calculated, in a supercell of 48 atoms whose images lie 10.4 Å apart. There, at one mean-value k-point, away from Γ, VASP relaxed 23 defect structures with PBEsol, and then, with r²SCAN, the best at each charge that the defect held. A relaxation stops, often at its first step in the second functional, once it is predicted to gain under 4 meV more in the first or 8 meV in the second, and that gain is counted. One that runs out of steps may have up to 50 meV left. The size correction (after Kumagai and Oba) uses a static permittivity of 7.5 to 7.7 by axis.", "The remaining notes are on the crystal's structure and ground state.", "The gap in r²SCAN is typically 20 to 30% too narrow, by our tests."], "caution": "Some of these results are doubtful; see the notes after them.", "values": {"host_band_gap_eV": 3.65, "stable_charges": [2, 0, -1, -2], "further_charges_may_be_stable": true, "transition_levels": [{"charges": "+2/0", "above_valence_band_eV": 0.45, "below_conduction_band_eV": 3.2}, {"charges": "0/-1", "above_valence_band_eV": null, "below_conduction_band_eV": null}, {"charges": "-1/-2", "above_valence_band_eV": 3.51, "below_conduction_band_eV": 0.14, "kind": "hole localised at the defect"}], "formation_energy_with_fermi_level_at_valence_band_top_eV": {"+2": 1.08, "0": 1.98, "-1": 5.19, "-2": 8.7}, "formation_energy_with_fermi_level_in_mid_gap_eV": 1.98, "growth_for_these_energies": {"favours_the_defect": "most", "chemical_potentials_from_elements_at_0_K_eV": {"Se": -0.03}, "in_equilibrium_with": ["the phases into which the crystal would decompose, in its place", "solid MgSe from the Materials Project", "solid MgSe₂ from the Materials Project"]}, "opposite_growth": {"chemical_potentials_from_elements_at_0_K_eV": {"Se": -1.88}, "in_equilibrium_with": ["the phases into which the crystal would decompose, in its place", "elemental Be", "solid BeSe from the Materials Project"], "adds_to_formation_energy_eV": 1.84}, "unpaired_electrons": {"+2": 0, "0": 0, "-1": 1, "-2": 0}}, "structure": {"cell": {"a": 5.644, "c": 10.715}, "sites": [["Mg", "4a", 0, 0, 0], ["Be", "4b", 0, 0, 0.5], ["Se", "8d", 0.2962, 0.25, 0.125]], "relaxed_in": "r²SCAN", "starting_structure": "a calculated one from the Alexandria database"}, "ground_state": {"method": "r²SCAN", "program": "our DFT code", "energy_above_hull_meV_per_atom": 44, "magnetic_order": "none"}, "notes_on_the_results": {"notes": ["Aligned by the mean electrostatic potential, HSE06's valence-band top lies 0.34 eV below r²SCAN's, and its conduction-band bottom 0.06 eV above r²SCAN's, whose gap is 3.26 eV with the supercell's settings. Unless it is said below, a deep level stays put while those edges move, so its depth changes by that edge's shift.", "The level (+2/0) is where those two charges cross, but the charge +1 may be stable between them, since no state was found that holds its electron, but with a calculated band mass of 0.39 free-electron masses that would be bound too tightly for a hydrogen-like model. The charge of 0 may not be stable at all, since the state at a charge of +1 may lie lower. The level (0/−1) isn't settled, since if the localised hole comes out too deep, it comes out too near the valence band. The crossing (0/−2) doesn't depend on that, and lies 3.36 eV above the valence-band top. At the level (−1/−2) the hole is localised on a pair of Se that were 2.99 Å apart. Its energy is taken from the orbital that it empties, in the distorted cell with that orbital filled, since r²SCAN would spread it out, and moves with the valence-band top from r²SCAN to HSE06.", "At a charge of −2, it has 1 Be at 2.12 Å and 3 Mg at 2.41 to 2.67 Å, and one Se atom has moved 1.2 Å away from it. At a charge of 0, it has 1 Be at 2.13 Å, 1 Se at 2.36 Å and 2 Mg at 2.62 to 2.71 Å, and one Se atom has moved 1.2 Å away from it. At a charge of +2, it has 3 Se at 2.48 to 2.94 Å and 2 Mg at 2.60 to 3.01 Å, and one Mg atom has moved 1.8 Å away from it. At a charge of −1 the defect has the localised hole. It is shared by two Se, which close from 2.99 to 2.71 Å and hold 37% and 31% of its orbital.", "These energies put the crystal 44 meV per atom above its competing phases of other formulas, so it is taken as level with them, which narrows the chemical potentials' range or fixes them. From its element at 0 K, whatever else that would form, it costs 0.03 eV less.", "These further numbers aren't settled. A state at a charge of +1 isn't counted, since this method can't put a further, loosely held hole on the same footing as the trapped first one. If it is counted, then by r²SCAN's own states, at +4, +3, +2, +1, 0, −1 and −2, without the trapped one, the metastable (+2/+1) lies 0.51 eV above the valence-band top.", "These numbers aren't settled, and are only for information. Counted from the valence-band top, the runs put the level (0/−1) at 3.21 eV.", "With the Fermi level at the valence-band top, the formation energy is 2.89 eV at a charge of +4. By these runs that charge is never stable, and in a larger cell the defect may not keep it.", "The charge −1 is stable by only 0.15 eV, which is within this method's error, so it may not be stable at all. Only its likeliest places were calculated, so a lower one may have been missed. Only the nearest neighbours are listed, so longer bonds may be left out. HSE06 often makes so wide a gap too narrow, by a few tenths of an eV or, in the widest, by over 2 eV, so levels may lie further from one edge or both than is given, and one just inside the true gap may be missed. The edges' error also passes into the formation energies of charged states, and of those with a shallow or localised carrier."]}, "run_times": {"this_property": ["Our DFT code, r²SCAN single point (8 atoms, 75 k-points): 3 s on 4 vCPUs (Intel Xeon 6975P-C).", "Our DFT code, HSE06 single point with band energies (8 atoms, 32 k-points, bands at 1 k-point): 23 s on 16 vCPUs (AMD EPYC).", "Our DFT code, r²SCAN single point with band energies (8 atoms, 5×5×5 k-mesh, bands at 4 k-points): 10 s on 4 vCPUs (AMD EPYC).", "Our DFT code, r²SCAN DFPT Γ-point phonons, permittivity and Born charges with their ground state (8 atoms, 75 k-points, further k-points of its own for the field's response): 20 s on 16 vCPUs (AMD EPYC).", "pydefect, finite-size charge corrections, 31 runs: 2 to 4 s each on 4 vCPUs (AMD EPYC), summing to 92 s.", "Its runs, timed or not, include those on the perfect crystal, and any on an element, but not those behind its hull of competing phases."]}}